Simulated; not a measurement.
{"formula": "TeSe", "space_group": "P1", "property": "point defect", "of": {"defect": "Sb on Se's site", "site": ["Se", "1a", 0.7339, 0.7725, 0.8357]}, "method": {"name": "HSE06 supercell at one k-point, with the atoms held where r²SCAN+rVV10 left them after a search in PBEsol, and corrected for its size", "program": "VASP 6.6.1, with our DFT code for the band gap and the permittivities, our DFT code for the step to the valence-band top, and pydefect 0.10.1 for the correction", "known_error": "Only two deep acceptors' levels were checked, which were 0.06 and 0.13 eV deeper than measured. Any check of this hybrid's levels against measurement, here or in the notes, used r²SCAN's step from the supercell's highest filled level to the valence-band top. None was repeated with the hybrid's own step, which is used here. That step is calculated in our DFT code, and is taken to be the same in VASP."}, "notes": ["Charges from +3 to −1 were calculated, in a supercell of 48 atoms whose images lie 11.5 Å apart. There, at one mean-value k-point, away from Γ, VASP relaxed 17 defect structures with PBEsol, and then, with r²SCAN+rVV10, the best at each charge that the defect held. A relaxation stops, often at its first step in the second functional, once it is predicted to gain under 4 meV more in the first or 8 meV in the second, and that gain is counted. One that runs out of steps may have up to 50 meV left. The size correction (after Kumagai and Oba) uses a static permittivity of 19 to 31 by axis. Of three sites it is on the one that is lowest at a charge of −1, by 0.14 and 0.22 eV in PBEsol. Its other charges were started only there, and on another site its levels may differ.", "Only the nearest neighbours are listed, so longer bonds may be left out.", "The remaining notes are on the crystal's structure and ground state.", "Without spin–orbit coupling, a narrow gap in r²SCAN+rVV10 of a compound of Sb, Te, Hg or Tl can be too wide as well as too narrow.", "With spin–orbit coupling a gap in r²SCAN+rVV10 is usually too narrow, so it needn't be nearer the real one than the gap without."], "caution": "Some of these results are doubtful; see the notes after them.", "structure": {"cell": {"a": 4.314, "b": 4.361, "c": 10.986, "alpha": 89.07, "beta": 89.46, "gamma": 61.12}, "sites": [["Te", "1a", 0, 0, 0], ["Te", "1a", 0.0043, 0.9924, 0.5149], ["Te", "1a", 0.7362, 0.7229, 0.336], ["Se", "1a", 0.5047, 0.2229, 0.1666], ["Se", "1a", 0.504, 0.23, 0.6816], ["Se", "1a", 0.7339, 0.7725, 0.8357]], "relaxed_in": "r²SCAN+rVV10", "starting_structure": "a calculated one from the Materials Project"}, "values": {"host_band_gap_eV": 1.02, "stable_charges": [1, -1], "further_charges_may_be_stable": true, "transition_levels": [{"charges": "+1/-1", "above_valence_band_eV": null, "below_conduction_band_eV": null}]}, "ground_state": {"method": "r²SCAN+rVV10", "program": "our DFT code", "energy_above_hull_meV_per_atom": 2, "magnetic_order": "none"}, "notes_on_the_results": {"notes": ["VASP then ran HSE06 on four of the defect's structures and on the perfect cell, with the atoms held. Those are the states that were stable in r²SCAN or might become so, and the hybrid hasn't tested any other charge. The valence-band top is the perfect cell's highest level, moved by HSE06's own step from its k-point to the true top, and the gap of 1.0 eV is HSE06's by our DFT code. These values leave out spin–orbit coupling, which narrows the ground state's gap by 0.14 eV. The step from the perfect cell's highest filled level to the valence-band top is 0.41 eV, by two HSE06 runs in our DFT code on r²SCAN+rVV10's structures: the perfect supercell at its one k-point, and the crystal's own cell on a k-mesh. Having only one k-point shifts that level, usually downwards through the exact exchange, and counting the step from it cancels that error.", "As the Fermi level rises through the gap, the defect's charge goes from +1 to −1. A charge between +1 and −1 may be stable too.", "At a charge of −1, it has 2 Se at 2.63 to 3.18 Å and 2 Te at 2.86 to 2.96 Å, where Se had 1 Se at 2.42 Å and 1 Te at 2.60 Å, and lies 0.3 Å off the site. At a charge of +1, it has 2 Se at 2.66 to 2.82 Å and 2 Te at 2.91 to 3.22 Å, where Se had 1 Se at 2.42 Å and 1 Te at 2.60 Å, and lies 0.7 Å off the site.", "A charge of 0 came out stable in r²SCAN, and here its energy is only an estimate, so the level that skips it may be false.", "The level (+1/−1) lies so near the valence-band top that the charge +1 may not be stable.", "With two or more holes, this defect may have a lower structure than the search found, since the atoms around it can then bond or move in more ways than were tried. So the values that this is likeliest to change aren't given, and the others are for the structures that were found."]}, "run_times": {"this_property": ["Our DFT code, r²SCAN single point, 2 runs (6 atoms): 10 s (50 k-points) and 26 s (252 k-points) on 4 vCPUs (Intel Xeon).", "Our DFT code, r²SCAN single point with band energies, 5 runs (6 atoms): from 14 s (140 k-points, bands at 15 k-points) to 56 s (140 k-points, bands at 370 k-points) on 4 vCPUs, summing to 2.3 min.", "Our DFT code, r²SCAN single point with band energies (6 atoms, 140 k-points, bands at 15 k-points): 5 s on 16 vCPUs (AMD EPYC).", "Our DFT code, HSE06 single point with band energies (6 atoms, 96 k-points, bands at 7 k-points): 4.0 min on 16 vCPUs (AMD EPYC).", "Our DFT code, r²SCAN DFPT Γ-point phonons, permittivity and Born charges with their ground state (6 atoms, 252 k-points, further k-points of its own for the field's response): 3.2 min on 16 vCPUs (AMD EPYC).", "pydefect, finite-size charge corrections, 21 runs: 2 to 3 s each on 4 vCPUs (AMD EPYC), summing to 48 s.", "Our DFT code, HSE06 single point of the perfect supercell for the step to the valence-band top (48 atoms, 1 k-point): 54 s on 16 vCPUs (Intel Xeon).", "Our DFT code, HSE06 single point with band edges for the step to the valence-band top (6 atoms, 147 k-points): 61 s on 16 vCPUs (Intel Xeon).", "Its runs, timed or not, include those on the perfect crystal, and the semilocal search for the defect's structures."]}}